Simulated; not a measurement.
{"material": "Al(111) on Mg-ended MgB₂(0001) (aluminium diboride structure)", "family": "metal films on borides", "design": {"metal": "Al(111)", "substrate": "MgB2(0001):Mg"}, "interface": "Al(111) on Mg-ended MgB₂(0001) (aluminium diboride structure)", "metal_structure": "fcc", "model": "A clean film on a clean face, at 0 K. It is strained to a common cell with at least six of its atoms to a layer, and never to a smaller one or a multiple of that, even where the two lattices match, so it usually meets the face at many different sites. The work of adhesion is the work to part them, or twice the metal's surface energy if that is less. The contact angle follows from it by the Young–Dupré equation.", "method": "r²SCAN+rVV10 with PAW at 450 eV, in the DFT code. The learned potential PET-MAD searched for the face's reconstruction and the film's placing, and DFT relaxed the lowest that it found, with the ceramic's lower half held and the film's outer layers rigid. There is no dipole correction. The metal's surface energy is for the film's own strain, by r²SCAN+rVV10, with its own PAW datasets and a smooth cutoff centred on 300 eV. The crystal was strained in the plane as the film is, and its planes' spacing was relaxed. A slab of eight such planes, with one cell in the plane and so no room to reconstruct, was relaxed, and counted from that crystal. With no strain that method gives 1.06 J/m², against 1.03 at 450 eV in the DFT code. Each material's crystal, the ceramic's surface energy and an insulator's band edges were calculated once beforehand, and aren't among this design's timed runs. The crystals and edges are from the DFT code, and a surface energy whose method isn't given above is from the DFT code.", "check_against_measurements": {"summary": "The work of adhesion was compared with published wetting, mostly read at second hand (Samsonov 1973, Passerone 2006 and 2007, and others). Nearly all is of liquid drops, whose works were divided by 0.78, the median ratio of the liquids' measured tensions to the calculated surface energies. On 18 pairs, changes were 1.21 J/m² off, against 1.36 for predicting none. All 18 were calculated to wet fully, though 13 were measured at over 90°, perhaps on oxidised faces. Each value is then twice the metal's surface energy, whatever the substrate. With one disputed pair, Cu on TiB₂, the method is no better than predicting no change. The height is unchecked. Those pairs are all on TiB₂, ZrB₂ and HfB₂, so the other borides are unchecked, as are films of Sb, Bi and compounds.", "properties": {"work of adhesion": {"bar": "missed, with an error in a change of 1.21 J/m² where at most 0.45 was allowed, and 55% of signs right where 80% were needed", "least_change_taken_as_resolved": "1.3 J/m²"}}}, "warnings": ["This face's ending names its highest atoms, or an ionic crystal's highest cation, which needn't make up its whole outer plane."], "caution": "Some of these results are doubtful; see the notes after them.", "work_of_adhesion_J_per_m2": 1.85, "work_to_part_J_per_m2": 1.85, "work_to_part_before_sides_relax_J_per_m2": 1.89, "work_to_part_by_PET_MAD_J_per_m2": 1.58, "given_back_as_sides_relax_J_per_m2": {"film": 0.02, "ceramic": 0.01}, "contact_angle_degrees": 32, "metal_surface_energy_J_per_m2": 1.0, "ceramic_surface_energy_mean_of_both_faces_J_per_m2": 2.31, "first_layer_above_highest_ceramic_atom_angstrom": 2.6, "first_layer_to_nearest_ceramic_atom": {"Al–Mg": {"least_angstrom": 2.79, "mean_angstrom": 2.88, "film_atoms": 9, "film_atoms_near_the_least": 9, "near_means_within_angstrom": 0.35}, "Al–B": {"least_angstrom": 4.15, "mean_angstrom": 4.36, "film_atoms": 9, "film_atoms_near_the_least": 8, "near_means_within_angstrom": 0.35}}, "in_the_top_angstrom_of_a_cell_of_the_bare_face": "1 Mg", "area_angstrom2": 57.0, "film_principal_strains": [-0.041, -0.041], "angle_as_laid_between_film_shortest_in_plane_bond_and_face_shortest_repeat_degrees": 19.1, "k_mesh": [4, 4, 1], "crystals": ["MgB₂ is indexed in P6/mmm, with a = 3.067 Å, c = 3.504 Å, as DFT relaxed it. It started from the Crystallography Open Database's entry 1000026, which PET-MAD relaxed first."], "structure_relaxed_by_PET_MAD": {"cell_angstrom": [[-1.534, 7.97, 0.0], [-7.669, 2.657, 0.0], [0.0, 0.0, 29.24]], "elements": ["Mg", "Mg", "Mg", "Mg", "Mg", "Mg", "Mg", "B", "B", "B", "B", "B", "B", "B", "B", "B", "B", "B", "B", "B", "B", "Mg", "Mg", "Mg", "Mg", "Mg", "Mg", "Mg", "B", "B", "B", "B", "B", "B", "B", "B", "B", "B", "B", "B", "B", "B", "Mg", "Mg", "Mg", "Mg", "Mg", "Mg", "Mg", "B", "B", "B", "B", "B", "B", "B", "B", "B", "B", "B", "B", "B", "B", "Al", "Al", "Al", "Al", "Al", "Al", "Al", "Al", "Al", "Al", "Al", "Al", "Al", "Al", "Al", "Al", "Al", "Al", "Al", "Al", "Al", "Al", "Al", "Al", "Al", "Al", "Al", "Al", "Al", "Al", "Al", "Al", "Al", "Al", "Al", "Al"], "positions_angstrom": [[-7.636, 7.933, 14.072], [-4.56, 7.97, 14.076], [-6.173, 5.295, 14.075], [-3.089, 5.335, 14.077], [-4.601, 2.652, 14.096], [-1.522, 2.693, 14.075], [-9.215, 10.585, 14.077], [-3.07, 3.544, 12.437], [-7.667, 6.194, 12.415], [-1.529, 0.886, 12.426], [-6.138, 3.531, 12.438], [-1.529, 6.188, 12.427], [-6.126, 8.851, 12.438], [-4.606, 6.194, 12.427], [-1.535, 4.43, 12.424], [-6.127, 7.078, 12.424], [-7.673, 4.419, 12.425], [-4.608, 4.424, 12.437], [-7.665, 9.73, 12.438], [-3.063, 1.774, 12.437], [-3.067, 7.08, 12.418], [-7.667, 7.971, 10.69], [-4.601, 7.972, 10.69], [-6.135, 5.31, 10.69], [-3.07, 5.312, 10.69], [-4.602, 2.656, 10.698], [-1.536, 2.658, 10.69], [0.001, -0.001, 10.69], [-3.068, 3.542, 8.992], [-7.669, 6.199, 8.992], [-1.534, 0.886, 8.992], [-6.135, 3.542, 8.992], [-1.534, 6.199, 8.992], [-6.135, 8.855, 8.992], [-4.601, 6.199, 8.992], [-1.534, 4.428, 8.992], [-6.135, 7.084, 8.992], [-7.669, 4.428, 8.992], [-4.601, 4.428, 8.992], [-7.669, 9.741, 8.992], [-3.068, 1.771, 8.992], [-3.068, 7.084, 8.992], [-7.663, 7.968, 7.206], [-4.595, 7.968, 7.206], [-6.129, 5.312, 7.206], [-3.062, 5.312, 7.206], [-4.595, 2.655, 7.206], [-1.528, 2.655, 7.206], [-7.663, 2.655, 7.206], [-3.066, 3.537, 5.5], [-7.667, 6.194, 5.5], [-1.532, 0.88, 5.5], [-6.133, 3.537, 5.5], [-1.532, 6.194, 5.5], [-6.133, 8.85, 5.5], [-4.599, 6.194, 5.5], [-1.519, 4.431, 5.5], [-6.12, 7.087, 5.5], [-7.654, 4.431, 5.5], [-4.586, 4.431, 5.5], [-7.654, 9.744, 5.5], [-3.053, 1.774, 5.5], [-3.053, 7.087, 5.5], [-5.022, 5.278, 16.656], [-2.504, 4.33, 16.658], [-7.647, 6.164, 16.569], [-4.576, 2.617, 16.889], [-2.05, 1.676, 16.656], [-7.092, 3.564, 16.669], [-5.67, 7.936, 16.668], [-3.045, 7.05, 16.592], [-8.194, 8.876, 16.665], [-6.113, 6.457, 19.018], [-3.546, 5.576, 19.035], [-8.664, 7.345, 19.015], [-5.604, 3.82, 19.093], [-3.026, 2.914, 19.092], [-8.157, 4.693, 19.017], [-6.634, 9.104, 19.095], [-4.069, 8.223, 19.036], [-9.185, 10.01, 19.038], [-7.13, 7.644, 21.436], [-4.574, 6.758, 21.436], [-2.018, 5.873, 21.436], [-6.619, 4.987, 21.436], [-4.063, 4.102, 21.436], [-1.506, 3.216, 21.436], [-6.108, 2.331, 21.436], [-3.552, 1.445, 21.436], [-0.995, 0.56, 21.436], [-5.085, 5.282, 23.74], [-2.529, 4.397, 23.74], [-7.641, 6.168, 23.74], [-4.574, 2.626, 23.74], [-2.018, 1.74, 23.74], [-7.13, 3.511, 23.74], [-5.596, 7.939, 23.74], [-3.04, 7.053, 23.74], [-8.153, 8.824, 23.74]]}, "structure_relaxed_by_DFT": {"cell_angstrom": [[-1.534, 7.97, 0.0], [-7.669, 2.657, 0.0], [0.0, 0.0, 29.24]], "elements": ["Mg", "Mg", "Mg", "Mg", "Mg", "Mg", "Mg", "B", "B", "B", "B", "B", "B", "B", "B", "B", "B", "B", "B", "B", "B", "Mg", "Mg", "Mg", "Mg", "Mg", "Mg", "Mg", "B", "B", "B", "B", "B", "B", "B", "B", "B", "B", "B", "B", "B", "B", "Mg", "Mg", "Mg", "Mg", "Mg", "Mg", "Mg", "B", "B", "B", "B", "B", "B", "B", "B", "B", "B", "B", "B", "B", "B", "Al", "Al", "Al", "Al", "Al", "Al", "Al", "Al", "Al", "Al", "Al", "Al", "Al", "Al", "Al", "Al", "Al", "Al", "Al", "Al", "Al", "Al", "Al", "Al", "Al", "Al", "Al", "Al", "Al", "Al", "Al", "Al", "Al", "Al", "Al", "Al"], "positions_angstrom": [[-7.649, 7.947, 14.114], [-4.569, 7.977, 14.116], [-6.161, 5.311, 14.112], [-3.086, 5.334, 14.115], [-4.604, 2.661, 14.12], [-1.523, 2.686, 14.113], [-9.213, 10.599, 14.114], [-3.067, 3.543, 12.48], [-7.666, 6.2, 12.472], [-1.529, 0.889, 12.47], [-6.132, 3.542, 12.48], [-1.53, 6.197, 12.47], [-6.131, 8.858, 12.482], [-4.601, 6.201, 12.468], [-1.536, 4.431, 12.47], [-6.133, 7.086, 12.472], [-7.672, 4.426, 12.471], [-4.604, 4.428, 12.479], [-7.669, 9.742, 12.48], [-3.07, 1.774, 12.481], [-3.068, 7.085, 12.473], [-7.668, 7.971, 10.723], [-4.601, 7.971, 10.723], [-6.134, 5.314, 10.723], [-3.067, 5.313, 10.723], [-4.601, 2.657, 10.724], [-1.534, 2.657, 10.723], [0.002, 0.001, 10.723], [-3.068, 3.542, 8.992], [-7.669, 6.199, 8.992], [-1.534, 0.886, 8.992], [-6.135, 3.542, 8.992], [-1.534, 6.199, 8.992], [-6.135, 8.855, 8.992], [-4.601, 6.199, 8.992], [-1.534, 4.428, 8.992], [-6.135, 7.084, 8.992], [-7.669, 4.428, 8.992], [-4.601, 4.428, 8.992], [-7.669, 9.741, 8.992], [-3.068, 1.771, 8.992], [-3.068, 7.084, 8.992], [-7.663, 7.968, 7.206], [-4.595, 7.968, 7.206], [-6.129, 5.312, 7.206], [-3.062, 5.312, 7.206], [-4.595, 2.655, 7.206], [-1.528, 2.655, 7.206], [-7.663, 2.655, 7.206], [-3.066, 3.537, 5.5], [-7.667, 6.194, 5.5], [-1.532, 0.88, 5.5], [-6.133, 3.537, 5.5], [-1.532, 6.194, 5.5], [-6.133, 8.85, 5.5], [-4.599, 6.194, 5.5], [-1.519, 4.431, 5.5], [-6.12, 7.087, 5.5], [-7.654, 4.431, 5.5], [-4.586, 4.431, 5.5], [-7.654, 9.744, 5.5], [-3.053, 1.774, 5.5], [-3.053, 7.087, 5.5], [-5.03, 5.275, 16.717], [-2.502, 4.347, 16.719], [-7.641, 6.167, 16.624], [-4.569, 2.619, 16.906], [-2.04, 1.689, 16.72], [-7.096, 3.555, 16.73], [-5.651, 7.934, 16.732], [-3.041, 7.051, 16.624], [-8.179, 8.871, 16.734], [-6.11, 6.457, 19.102], [-3.544, 5.576, 19.107], [-8.66, 7.342, 19.104], [-5.599, 3.814, 19.163], [-3.025, 2.915, 19.162], [-8.151, 4.693, 19.101], [-6.625, 9.106, 19.165], [-4.062, 8.222, 19.108], [-9.182, 10.006, 19.113], [-7.135, 7.645, 21.507], [-4.579, 6.759, 21.507], [-2.022, 5.874, 21.507], [-6.624, 4.988, 21.507], [-4.067, 4.103, 21.507], [-1.511, 3.217, 21.507], [-6.112, 2.332, 21.507], [-3.556, 1.446, 21.507], [-1.0, 0.561, 21.507], [-5.09, 5.283, 23.81], [-2.534, 4.398, 23.81], [-7.646, 6.169, 23.81], [-4.578, 2.627, 23.81], [-2.022, 1.741, 23.81], [-7.135, 3.512, 23.81], [-5.601, 7.94, 23.81], [-3.045, 7.054, 23.81], [-8.157, 8.825, 23.81]]}, "notes_on_the_results": {"warnings": ["To fit the cell, the film's area is reduced by over 5%. The metal's surface energy is that strained film's. The comparison with measurements used unstrained ones, so it doesn't test this one.", "The work to part, the contact angle and any cap on the work of adhesion are the strained film's too. A thick film or a drop would shed the strain, and its values would need a less strained cell."]}, "run_times": ["search of a film's placings with PET-MAD (99 atoms): 37 s on 16 vCPUs (AMD EPYC).", "r²SCAN+rVV10 relaxation of a slab, 5 runs (36 to 99 atoms): 27 to 189 s each on 16 vCPUs (AMD EPYC, Intel Xeon).", "r²SCAN+rVV10 relaxation of a metal's crystal and slab, 2 runs (8 atoms): 17 to 27 s each on 16 vCPUs (Intel Xeon)."]}